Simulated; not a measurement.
{"material": "Ag₃Sn on CdS(0001)", "family": "metallic compounds on III–V and II–VI semiconductors", "design": {"semiconductor": "CdS", "face": "(0001)", "contact": "Ag3Sn"}, "name": "Ag₃Sn on CdS(0001)", "semiconductor": "CdS", "semiconductor_face": "(0001)", "contact": "Ag3Sn", "contact_structure": "relaxed from COD 9011118", "contact_space_group": "Pmmn", "spin": "none, so any magnetic order is left out", "terminating_element": null, "segregated_element": null, "method": "Periodic cells of alternating semiconductor and contact, each with two interfaces and its own orientation of the contact, which takes the strain. The learned potential PET-MAD chose each cell's endings and arrangement. Our DFT code then relaxed all but the semiconductor's middle in r²SCAN (PAW, 480 eV). A barrier joins r²SCAN's Fermi level to the bulk's HSE06 band edges through the electrostatic potential in that middle, with spin–orbit coupling in the valence edge. It is the named face's, and the interface energy is the mean of that face's and the opposite one's. The interface energy is against the bulk semiconductor and the strained contact, whose strain energy is the learned potential's, at the chemical potentials given, which are in the middle of any range that is left free, and against the pure element for any added atoms. That with no reservoir has each cell at the potentials that favour it least, of those that the two crystals allow. A relaxation has settled once its forces are under 0.12 eV/Å and the next step promises under 0.03 eV, or once they are under 0.35 eV/Å and two steps have gained under 0.03 eV.", "check_against_measurements": {"summary": "This method failed its comparison with measurements on such contacts. Against 47 published barriers of cleanly laid contacts on III–V crystals, nearly all pure metals and two on an antimony-covered face, it was 0.30 eV off (root mean square), and 0.19 eV too low on average. The difference between two contacts on one crystal was 0.22 eV off, which is worse than the 0.17 eV of predicting none, though the difference between two semiconductors under one metal did beat that. These compounds, the ordered alloys and interface energies are unchecked. So these values are this method's, and aren't known to be a real contact's.", "properties": {}}, "notes": ["on this polar face the barrier is rough, as the potential's slope in the semiconductor's middle is followed in a straight line to the face", "every interface is clean and at 0 K; the search lets the outer 3 to 4 Å of each crystal mix, which for a reactive metal can take up most or all of the contact, as that may be only 11 Å thick", "the search is short and can miss the lowest arrangement, and the barriers have no image lowering or band bending", "the k-mesh is shifted to leave out the zone's centre, so states at a band's very edge aren't sampled; a negative barrier means that the Fermi level lies in the band, and its size is rough", "VASP supplied the band edges' small steps from the k-mesh to the true extrema, and the spin–orbit shift", "the search could add or remove outer atoms, so the element that meets the contact needn't be the one that usually ends this face", "the comparison with measurements above has no II–VI crystal; in a separate one, electron barriers on ZnS, ZnTe and CdTe were nearly 0.4 eV too low"], "caution": "Some of these results are doubtful; see the notes after them.", "electron_barrier_eV": 0.29, "hole_barrier_eV": 1.87, "hse06_band_gap_eV": 2.16, "interface_energy_J_per_m2": 0.57, "interface_energy_with_no_reservoir_J_per_m2": 0.9, "values_are": "means over the cells", "cells_without_a_result": 0, "barrier_standard_error_eV": 0.07, "barrier_standard_error_is": "from the 0.14 eV by which such a contact's cells usually scatter", "chemical_potentials_against_the_elements_eV": {"Cd": -0.81, "S": -0.81, "Ag": -0.01, "Sn": -0.03}, "cells": [{"contact_face": "(010)", "contact_strains_percent": [5.9, -0.3], "area_angstrom2": 105.4, "formula": "Ag59Cd49S56Sn20", "electron_barrier_eV": 0.27, "hole_barrier_eV": 1.89, "interface_energy_J_per_m2": 0.52, "rough_electron_barrier_at_the_opposite_face_eV": 0.68, "k_mesh": [4, 4, 1], "largest_force_eV_per_angstrom": 0.063, "relaxation_settled": true, "thickest_mixed_layer_angstrom": 0.0, "contact_atoms": 79, "contact_atoms_over_3.6_angstrom_from_the_semiconductors": 58, "structure_from_the_learned_potential": {"lattice_angstrom": [[-2.085, 10.835, 0.0], [-8.341, -7.223, 0.0], [1.283, 0.934, 40.547]], "species": ["Ag", "Ag", "Ag", "Ag", "Ag", "Ag", "Ag", "Ag", "Ag", "Ag", "Sn", "Sn", "Sn", "Ag", "Sn", "Ag", "Ag", "Ag", "Ag", "Ag", "Ag", "Ag", "Ag", "Ag", "S", "S", "S", "S", "S", "S", "S", "Cd", "Cd", "Cd", "Cd", "Cd", "Cd", "Cd", "S", "S", "S", "S", "S", "S", "S", "Cd", "Cd", "Cd", "Cd", "Cd", "Cd", "Cd", "S", "S", "S", "S", "S", "S", "S", "Cd", "Cd", "Cd", "Cd", "Cd", "Cd", "Cd", "S", "S", "S", "S", "S", "S", "S", "Cd", "Cd", "Cd", "Cd", "Cd", "Cd", "Cd", "S", "S", "S", "S", "S", "S", "S", "Cd", "Cd", "Cd", "Cd", "Cd", "Cd", "Cd", "S", "S", "S", "S", "S", "S", "S", "Cd", "Cd", "Cd", "Cd", "Cd", "Cd", "Cd", "S", "S", "S", "S", "S", "S", "S", "Cd", "Cd", "Cd", "Cd", "Cd", "Cd", "Cd", "S", "S", "S", "S", "S", "S", "S", "Ag", "Sn", "Sn", "Sn", "Sn", "Ag", "Ag", "Ag", "Ag", "Ag", "Ag", "Ag", "Ag", "Ag", "Ag", "Sn", "Sn", "Sn", "Ag", "Ag", "Ag", "Sn", "Ag", "Ag", "Ag", "Ag", "Ag", "Ag", "Ag", "Ag", "Ag", "Ag", "Ag", "Ag", "Ag", "Sn", "Sn", "Sn", "Sn", "Ag", "Ag", "Ag", "Ag", "Ag", "Ag", "Ag", "Ag", "Sn", "Sn", "Sn", "Sn", "Ag", "Ag", "Ag", "Ag"], "cartesian_positions_angstrom": [[-3.72, 9.287, -17.501], [-8.656, -4.477, -17.336], [-4.752, 2.059, -17.46], [-7.598, 2.769, -17.371], [-3.45, 6.347, -17.35], [-8.938, -1.545, -17.336], [-7.882, 5.672, -17.296], [-4.485, -0.858, -17.266], [-9.808, 0.932, -15.962], [-2.466, 0.911, -16.003], [-6.899, 0.264, -15.816], [-2.692, 3.823, -15.776], [-9.999, 3.871, -15.787], [-6.656, -2.729, -15.837], [-5.802, 7.452, -15.804], [-5.562, 4.481, -15.903], [-8.641, -4.462, -14.575], [-1.757, -1.516, -14.692], [-7.687, 2.714, -14.591], [-4.808, 1.968, -14.644], [-3.465, 6.392, -14.539], [-8.934, -1.499, -14.517], [-7.809, 5.652, -14.465], [-4.685, -1.006, -14.44], [-2.082, 6.056, -12.352], [-6.224, -1.198, -12.35], [-6.307, 6.005, -12.356], [-8.334, 2.463, -12.208], [-4.221, 2.421, -12.25], [-2.122, -1.16, -12.247], [-8.331, -4.749, -12.154], [-8.283, 0.055, -11.47], [-2.143, 3.636, -11.45], [-4.252, 7.262, -11.459], [-0.021, 0.027, -11.425], [-6.198, -3.543, -11.38], [-6.254, 3.668, -11.349], [-4.22, 0.053, -11.336], [-8.353, -0.001, -8.921], [-4.176, 7.212, -8.922], [-2.098, 3.627, -8.898], [-0.012, 0.003, -8.873], [-6.261, -3.598, -8.847], [-6.26, 3.622, -8.821], [-4.174, 0.0, -8.82], [-8.361, -4.81, -8.055], [-8.357, 2.402, -8.052], [-2.078, -1.223, -8.048], [-2.09, 6.025, -8.051], [-4.164, 2.424, -8.04], [-6.26, 6.037, -8.038], [-6.284, -1.189, -8.039], [-8.341, -4.816, -5.5], [-2.085, 6.019, -5.5], [-6.256, -1.204, -5.5], [-8.341, 2.408, -5.5], [-2.085, -1.204, -5.5], [-4.17, 2.408, -5.5], [-6.256, 6.019, -5.5], [-6.256, -3.612, -4.666], [-8.341, 0.0, -4.666], [-4.17, 0.0, -4.666], [-6.256, 3.612, -4.666], [0.0, 0.0, -4.666], [-2.085, 3.612, -4.666], [-4.17, 7.223, -4.666], [-6.256, -3.612, -2.112], [-8.341, 0.0, -2.112], [-4.17, 0.0, -2.112], [-6.256, 3.612, -2.112], [0.0, 0.0, -2.112], [-2.085, 3.612, -2.112], [-4.17, 7.223, -2.112], [-8.341, -4.816, -1.277], [-2.085, 6.019, -1.277], [-6.256, -1.204, -1.277], [-8.341, 2.408, -1.277], [-2.085, -1.204, -1.277], [-4.17, 2.408, -1.277], [-6.256, 6.019, -1.277], [-8.341, -4.816, 1.277], [-2.085, 6.019, 1.277], [-6.256, -1.204, 1.277], [-8.341, 2.408, 1.277], [-2.085, -1.204, 1.277], [-4.17, 2.408, 1.277], [-6.256, 6.019, 1.277], [-6.256, -3.612, 2.112], [-8.341, 0.0, 2.112], [-4.17, 0.0, 2.112], [-6.256, 3.612, 2.112], [0.0, 0.0, 2.112], [-2.085, 3.612, 2.112], [-4.17, 7.223, 2.112], [-6.256, -3.612, 4.666], [-8.341, 0.0, 4.666], [-4.17, 0.0, 4.666], [-6.256, 3.612, 4.666], [0.0, 0.0, 4.666], [-2.085, 3.612, 4.666], [-4.17, 7.223, 4.666], [-8.341, -4.816, 5.5], [-2.085, 6.019, 5.5], [-6.256, -1.204, 5.5], [-8.341, 2.408, 5.5], [-2.085, -1.204, 5.5], [-4.17, 2.408, 5.5], [-6.256, 6.019, 5.5], [-6.222, -1.2, 8.032], [-8.4, -4.84, 8.066], [-6.215, 6.02, 8.059], [-2.114, 5.995, 8.071], [-8.368, 2.417, 8.068], [-4.153, 2.401, 8.079], [-2.033, -1.208, 8.093], [-6.276, -3.642, 8.667], [-8.344, -0.02, 8.732], [-6.259, 3.599, 8.808], [-4.134, -0.015, 8.843], [-4.161, 7.234, 8.956], [-2.099, 3.616, 8.978], [-8.326, -7.205, 8.992], [-6.288, -3.606, 11.241], [-8.187, -0.142, 11.303], [-6.312, 3.596, 11.38], [-4.122, -0.066, 11.418], [-4.084, 7.238, 11.517], [-2.13, 3.65, 11.54], [-8.244, -7.133, 11.583], [-1.863, 8.411, 12.096], [-8.386, -2.489, 12.391], [-8.286, 4.889, 12.515], [-3.977, -2.451, 12.624], [-6.156, 1.155, 12.575], [-2.037, 1.247, 12.642], [-4.27, 4.895, 12.646], [-2.875, 9.89, 14.326], [-2.503, 6.965, 14.502], [-3.804, 2.689, 14.443], [-6.582, 3.485, 14.59], [-3.513, -0.189, 14.654], [-6.959, 6.353, 14.667], [-8.041, -0.95, 14.725], [-7.64, -3.77, 14.771], [-8.829, 1.619, 15.561], [-1.393, 1.628, 15.592], [-4.506, 5.229, 15.649], [-5.898, 0.982, 15.812], [-8.965, 4.54, 15.9], [-4.743, 8.182, 15.88], [-5.554, -1.932, 15.918], [-1.699, 4.54, 16.023], [-3.784, 2.72, 17.283], [-7.9, -0.837, 17.501], [-6.852, 6.381, 17.465], [-2.729, 10.002, 17.209], [-6.616, 3.454, 17.417], [-2.412, 7.068, 17.399], [-7.625, -3.762, 17.551], [-3.494, -0.176, 17.478], [-4.486, 5.224, 18.612], [-8.736, 1.676, 18.563], [-5.535, -1.967, 18.801], [-1.429, 1.618, 18.564], [-5.768, 1.045, 18.884], [-1.559, 4.646, 18.978], [-8.863, 4.656, 18.931], [-4.669, 8.248, 18.902], [-6.413, 3.616, 20.282], [-2.23, 7.227, 20.286], [-7.441, -3.609, 20.366], [-3.311, -0.02, 20.341], [-3.608, 2.871, 20.194], [-7.743, -0.695, 20.344], [-6.684, 6.513, 20.343], [-2.574, 10.113, 20.151], [-4.272, 5.441, 21.622], [-8.466, 1.852, 21.596], [-5.318, -1.773, 21.738], [-1.177, 1.823, 21.563], [-5.532, 1.219, 21.836], [-1.343, 4.834, 21.873], [-8.643, 4.839, 21.855], [-4.481, 8.435, 21.843]]}, "structure_relaxed_in_r2scan": {"lattice_angstrom": [[-2.085, 10.835, 0.0], [-8.341, -7.223, 0.0], [1.377, 1.02, 40.58]], "species": ["Ag", "Ag", "Ag", "Ag", "Ag", "Ag", "Ag", "Ag", "Ag", "Ag", "Sn", "Sn", "Sn", "Ag", "Sn", "Ag", "Ag", "Ag", "Ag", "Ag", "Ag", "Ag", "Ag", "Ag", "S", "S", "S", "S", "S", "S", "S", "Cd", "Cd", "Cd", "Cd", "Cd", "Cd", "Cd", "S", "S", "S", "S", "S", "S", "S", "Cd", "Cd", "Cd", "Cd", "Cd", "Cd", "Cd", "S", "S", "S", "S", "S", "S", "S", "Cd", "Cd", "Cd", "Cd", "Cd", "Cd", "Cd", "S", "S", "S", "S", "S", "S", "S", "Cd", "Cd", "Cd", "Cd", "Cd", "Cd", "Cd", "S", "S", "S", "S", "S", "S", "S", "Cd", "Cd", "Cd", "Cd", "Cd", "Cd", "Cd", "S", "S", "S", "S", "S", "S", "S", "Cd", "Cd", "Cd", "Cd", "Cd", "Cd", "Cd", "S", "S", "S", "S", "S", "S", "S", "Cd", "Cd", "Cd", "Cd", "Cd", "Cd", "Cd", "S", "S", "S", "S", "S", "S", "S", "Ag", "Sn", "Sn", "Sn", "Sn", "Ag", "Ag", "Ag", "Ag", "Ag", "Ag", "Ag", "Ag", "Ag", "Ag", "Sn", "Sn", "Sn", "Ag", "Ag", "Ag", "Sn", "Ag", "Ag", "Ag", "Ag", "Ag", "Ag", "Ag", "Ag", "Ag", "Ag", "Ag", "Ag", "Ag", "Sn", "Sn", "Sn", "Sn", "Ag", "Ag", "Ag", "Ag", "Ag", "Ag", "Ag", "Ag", "Sn", "Sn", "Sn", "Sn", "Ag", "Ag", "Ag", "Ag"], "cartesian_positions_angstrom": [[-3.743, 9.269, -17.488], [-8.645, -4.475, -17.356], [-4.781, 2.047, -17.462], [-7.599, 2.781, -17.384], [-3.44, 6.343, -17.36], [-8.95, -1.568, -17.346], [-7.896, 5.659, -17.324], [-4.509, -0.852, -17.302], [-9.79, 0.93, -15.991], [-2.449, 0.925, -16.038], [-6.902, 0.283, -15.867], [-2.68, 3.826, -15.811], [-10.001, 3.869, -15.852], [-6.644, -2.742, -15.884], [-5.779, 7.483, -15.843], [-5.535, 4.482, -15.94], [-8.624, -4.47, -14.598], [-1.733, -1.5, -14.67], [-7.703, 2.723, -14.605], [-4.797, 1.978, -14.639], [-3.461, 6.391, -14.554], [-8.914, -1.504, -14.524], [-7.768, 5.666, -14.493], [-4.715, -1.007, -14.478], [-2.082, 6.067, -12.363], [-6.206, -1.204, -12.33], [-6.319, 5.984, -12.329], [-8.322, 2.471, -12.201], [-4.224, 2.417, -12.228], [-2.118, -1.15, -12.23], [-8.331, -4.744, -12.162], [-8.276, 0.054, -11.49], [-2.141, 3.646, -11.468], [-4.261, 7.262, -11.484], [-0.01, 0.039, -11.436], [-6.202, -3.553, -11.376], [-6.25, 3.659, -11.329], [-4.211, 0.052, -11.334], [-8.352, -0.001, -8.923], [-4.175, 7.213, -8.924], [-2.094, 3.63, -8.898], [-0.009, 0.004, -8.869], [-6.26, -3.598, -8.834], [-6.259, 3.619, -8.796], [-4.172, -0.001, -8.807], [-8.36, -4.81, -8.062], [-8.359, 2.397, -8.059], [-2.075, -1.225, -8.057], [-2.09, 6.027, -8.06], [-4.155, 2.423, -8.046], [-6.254, 6.04, -8.045], [-6.284, -1.188, -8.046], [-8.341, -4.816, -5.5], [-2.085, 6.019, -5.5], [-6.256, -1.204, -5.5], [-8.341, 2.408, -5.5], [-2.085, -1.204, -5.5], [-4.17, 2.408, -5.5], [-6.256, 6.019, -5.5], [-6.256, -3.612, -4.666], [-8.341, 0.0, -4.666], [-4.17, 0.0, -4.666], [-6.256, 3.612, -4.666], [0.0, 0.0, -4.666], [-2.085, 3.612, -4.666], [-4.17, 7.223, -4.666], [-6.256, -3.612, -2.112], [-8.341, 0.0, -2.112], [-4.17, 0.0, -2.112], [-6.256, 3.612, -2.112], [0.0, 0.0, -2.112], [-2.085, 3.612, -2.112], [-4.17, 7.223, -2.112], [-8.341, -4.816, -1.277], [-2.085, 6.019, -1.277], [-6.256, -1.204, -1.277], [-8.341, 2.408, -1.277], [-2.085, -1.204, -1.277], [-4.17, 2.408, -1.277], [-6.256, 6.019, -1.277], [-8.341, -4.816, 1.277], [-2.085, 6.019, 1.277], [-6.256, -1.204, 1.277], [-8.341, 2.408, 1.277], [-2.085, -1.204, 1.277], [-4.17, 2.408, 1.277], [-6.256, 6.019, 1.277], [-6.256, -3.612, 2.112], [-8.341, 0.0, 2.112], [-4.17, 0.0, 2.112], [-6.256, 3.612, 2.112], [0.0, 0.0, 2.112], [-2.085, 3.612, 2.112], [-4.17, 7.223, 2.112], [-6.256, -3.612, 4.666], [-8.341, 0.0, 4.666], [-4.17, 0.0, 4.666], [-6.256, 3.612, 4.666], [0.0, 0.0, 4.666], [-2.085, 3.612, 4.666], [-4.17, 7.223, 4.666], [-8.341, -4.816, 5.5], [-2.085, 6.019, 5.5], [-6.256, -1.204, 5.5], [-8.341, 2.408, 5.5], [-2.085, -1.204, 5.5], [-4.17, 2.408, 5.5], [-6.256, 6.019, 5.5], [-6.221, -1.216, 8.017], [-8.403, -4.842, 8.04], [-6.227, 6.005, 8.051], [-2.107, 6.002, 8.05], [-8.367, 2.409, 8.049], [-4.159, 2.397, 8.062], [-2.033, -1.212, 8.07], [-6.284, -3.652, 8.708], [-8.336, -0.023, 8.754], [-6.261, 3.584, 8.843], [-4.134, -0.021, 8.848], [-4.168, 7.23, 8.947], [-2.099, 3.618, 8.962], [-8.326, -7.208, 8.988], [-6.356, -3.642, 11.26], [-8.169, -0.152, 11.307], [-6.316, 3.561, 11.404], [-4.083, -0.095, 11.408], [-4.014, 7.205, 11.483], [-2.15, 3.649, 11.506], [-8.25, -7.149, 11.555], [-1.808, 8.416, 12.237], [-8.424, -2.497, 12.367], [-8.327, 4.862, 12.515], [-3.822, -2.456, 12.675], [-6.109, 1.116, 12.576], [-2.044, 1.242, 12.663], [-4.274, 4.904, 12.71], [-2.931, 9.86, 14.381], [-2.532, 6.956, 14.551], [-3.836, 2.672, 14.454], [-6.607, 3.477, 14.598], [-3.553, -0.196, 14.639], [-6.958, 6.347, 14.626], [-8.049, -0.956, 14.708], [-7.666, -3.773, 14.767], [-8.878, 1.608, 15.596], [-1.409, 1.627, 15.594], [-4.52, 5.223, 15.657], [-5.936, 0.968, 15.796], [-8.983, 4.545, 15.923], [-4.773, 8.192, 15.941], [-5.59, -1.97, 15.916], [-1.715, 4.534, 16.082], [-3.811, 2.691, 17.27], [-7.917, -0.846, 17.473], [-6.864, 6.375, 17.432], [-2.748, 10.016, 17.238], [-6.616, 3.472, 17.418], [-2.42, 7.083, 17.435], [-7.637, -3.756, 17.55], [-3.505, -0.183, 17.463], [-4.489, 5.205, 18.609], [-8.756, 1.663, 18.57], [-5.548, -1.975, 18.777], [-1.448, 1.618, 18.573], [-5.786, 1.05, 18.869], [-1.567, 4.658, 19.019], [-8.873, 4.663, 18.935], [-4.667, 8.25, 18.949], [-6.389, 3.648, 20.298], [-2.208, 7.254, 20.325], [-7.415, -3.584, 20.373], [-3.296, 0.008, 20.334], [-3.613, 2.867, 20.19], [-7.745, -0.678, 20.336], [-6.675, 6.517, 20.313], [-2.579, 10.12, 20.171], [-4.221, 5.482, 21.604], [-8.422, 1.895, 21.59], [-5.285, -1.752, 21.686], [-1.139, 1.858, 21.57], [-5.496, 1.273, 21.848], [-1.277, 4.886, 21.909], [-8.593, 4.889, 21.867], [-4.437, 8.499, 21.882]]}}, {"contact_face": "(010)", "contact_strains_percent": [5.0, -4.3], "area_angstrom2": 75.3, "formula": "Ag43Cd35S40Sn15", "electron_barrier_eV": 0.18, "hole_barrier_eV": 1.99, "interface_energy_J_per_m2": 0.57, "rough_electron_barrier_at_the_opposite_face_eV": 0.77, "k_mesh": [4, 4, 1], "largest_force_eV_per_angstrom": 0.045, "relaxation_settled": true, "thickest_mixed_layer_angstrom": 0.0, "contact_atoms": 58, "contact_atoms_over_3.6_angstrom_from_the_semiconductors": 44, "structure_from_the_learned_potential": {"lattice_angstrom": [[0.0, 7.223, 0.0], [-10.426, -3.612, 0.0], [4.163, -2.018, 40.983]], "species": ["Ag", "Ag", "Ag", "Ag", "Ag", "Ag", "Ag", "Ag", "Ag", "Sn", "Sn", "Sn", "Ag", "Ag", "Ag", "Ag", "Ag", "S", "S", "S", "S", "S", "Cd", "Cd", "Cd", "Cd", "Cd", "S", "S", "S", "S", "S", "Cd", "Cd", "Cd", "Cd", "Cd", "S", "S", "S", "S", "S", "Cd", "Cd", "Cd", "Cd", "Cd", "S", "S", "S", "S", "S", "Cd", "Cd", "Cd", "Cd", "Cd", "S", "S", "S", "S", "S", "Cd", "Cd", "Cd", "Cd", "Cd", "S", "S", "S", "S", "S", "Cd", "Cd", "Cd", "Cd", "Cd", "S", "S", "S", "S", "S", "Cd", "Cd", "Cd", "Cd", "Cd", "S", "S", "S", "S", "S", "Ag", "Sn", "Sn", "Sn", "Ag", "Ag", "Ag", "Ag", "Ag", "Ag", "Ag", "Sn", "Sn", "Ag", "Ag", "Ag", "Sn", "Ag", "Ag", "Ag", "Ag", "Ag", "Ag", "Sn", "Sn", "Sn", "Ag", "Ag", "Ag", "Ag", "Ag", "Ag", "Ag", "Ag", "Ag", "Ag", "Ag", "Ag", "Sn", "Sn", "Sn"], "cartesian_positions_angstrom": [[-3.757, 2.846, -17.437], [-10.157, -1.366, -17.462], [-3.202, 5.918, -17.432], [-7.27, -0.698, -17.402], [-6.688, 2.261, -17.381], [-0.285, 6.49, -17.376], [-1.513, 4.08, -16.026], [-8.426, 4.135, -15.948], [-4.956, 0.498, -15.916], [-1.945, 0.969, -15.804], [-9.05, 1.11, -15.828], [-5.48, 4.652, -15.845], [-3.772, 2.797, -14.59], [-10.176, -1.242, -14.604], [-7.248, -0.691, -14.547], [-3.184, 5.846, -14.55], [-6.779, 2.295, -14.457], [-8.296, 2.423, -12.359], [-2.119, 6.006, -12.307], [-6.291, -1.142, -12.269], [-4.217, 2.448, -12.186], [0.02, 2.432, -12.163], [0.013, 7.206, -11.534], [-4.172, 0.017, -11.43], [-2.096, 3.629, -11.396], [-6.325, 3.701, -11.378], [-8.332, 0.084, -11.339], [-0.008, 7.211, -8.951], [-4.166, 0.008, -8.877], [-2.086, 3.616, -8.849], [-6.267, 3.632, -8.844], [-8.352, 0.017, -8.811], [-0.012, 2.376, -8.061], [-4.177, 2.415, -8.054], [-2.078, 6.03, -8.054], [-6.249, -1.18, -8.046], [-8.366, 2.438, -8.045], [-10.426, -1.204, -5.5], [-6.256, -1.204, -5.5], [-8.341, 2.408, -5.5], [-2.085, 6.019, -5.5], [-4.17, 2.408, -5.5], [-8.341, 0.0, -4.666], [-4.17, 0.0, -4.666], [-6.256, 3.612, -4.666], [0.0, 0.0, -4.666], [-2.085, 3.612, -4.666], [-8.341, 0.0, -2.112], [-4.17, 0.0, -2.112], [-6.256, 3.612, -2.112], [0.0, 0.0, -2.112], [-2.085, 3.612, -2.112], [-10.426, -1.204, -1.277], [-6.256, -1.204, -1.277], [-8.341, 2.408, -1.277], [-2.085, 6.019, -1.277], [-4.17, 2.408, -1.277], [-10.426, -1.204, 1.277], [-6.256, -1.204, 1.277], [-8.341, 2.408, 1.277], [-2.085, 6.019, 1.277], [-4.17, 2.408, 1.277], [-8.341, 0.0, 2.112], [-4.17, 0.0, 2.112], [-6.256, 3.612, 2.112], [0.0, 0.0, 2.112], [-2.085, 3.612, 2.112], [-8.341, 0.0, 4.666], [-4.17, 0.0, 4.666], [-6.256, 3.612, 4.666], [0.0, 0.0, 4.666], [-2.085, 3.612, 4.666], [-10.426, -1.204, 5.5], [-6.256, -1.204, 5.5], [-8.341, 2.408, 5.5], [-2.085, 6.019, 5.5], [-4.17, 2.408, 5.5], [-8.333, 2.414, 8.049], [-0.051, 2.403, 8.054], [-6.212, -1.208, 8.06], [-4.163, 2.393, 8.083], [-2.111, 5.987, 8.093], [-8.345, -0.032, 8.686], [-0.015, -0.017, 8.791], [-6.244, 3.608, 8.844], [-2.108, 3.599, 8.97], [-4.161, 0.015, 8.962], [-8.38, -0.014, 11.259], [-10.346, -3.553, 11.376], [-6.289, 3.668, 11.422], [-2.127, 3.477, 11.554], [-4.13, -0.0, 11.53], [-1.959, 5.934, 12.221], [-0.022, 2.447, 12.444], [-8.293, 2.41, 12.59], [-6.15, -1.114, 12.592], [-4.354, 2.311, 12.787], [-3.188, 4.498, 14.432], [-2.646, 0.357, 14.434], [-6.046, 3.926, 14.629], [-6.631, 0.898, 14.684], [-10.123, -2.693, 14.767], [-9.521, 0.238, 14.772], [-0.944, 5.747, 15.734], [-4.302, 2.126, 15.858], [-8.379, 2.673, 16.037], [-4.825, -0.949, 15.988], [-1.457, 2.695, 16.07], [-7.76, -1.537, 16.085], [-6.584, 0.89, 17.58], [-3.106, 4.521, 17.519], [-10.113, -2.756, 17.63], [-5.994, 3.832, 17.571], [-2.545, 0.246, 17.484], [-9.525, 0.264, 17.626], [-8.322, 2.636, 19.095], [-4.824, -0.977, 19.058], [-1.369, 2.65, 19.117], [-4.248, 2.069, 18.965], [-0.835, 5.699, 18.96], [-7.754, -1.548, 19.017], [-5.983, 3.842, 20.526], [-2.525, 0.243, 20.518], [-9.49, 0.255, 20.56], [-6.556, 0.862, 20.561], [-3.094, 4.477, 20.577], [-10.058, -2.747, 20.599], [-8.285, 2.632, 22.117], [-4.818, -0.964, 22.105], [-1.352, 2.654, 22.169], [-4.251, 2.069, 22.02], [-0.798, 5.71, 22.038], [-7.725, -1.523, 22.019]]}, "structure_relaxed_in_r2scan": {"lattice_angstrom": [[0.0, 7.223, 0.0], [-10.426, -3.612, 0.0], [4.193, -2.03, 40.987]], "species": ["Ag", "Ag", "Ag", "Ag", "Ag", "Ag", "Ag", "Ag", "Ag", "Sn", "Sn", "Sn", "Ag", "Ag", "Ag", "Ag", "Ag", "S", "S", "S", "S", "S", "Cd", "Cd", "Cd", "Cd", "Cd", "S", "S", "S", "S", "S", "Cd", "Cd", "Cd", "Cd", "Cd", "S", "S", "S", "S", "S", "Cd", "Cd", "Cd", "Cd", "Cd", "S", "S", "S", "S", "S", "Cd", "Cd", "Cd", "Cd", "Cd", "S", "S", "S", "S", "S", "Cd", "Cd", "Cd", "Cd", "Cd", "S", "S", "S", "S", "S", "Cd", "Cd", "Cd", "Cd", "Cd", "S", "S", "S", "S", "S", "Cd", "Cd", "Cd", "Cd", "Cd", "S", "S", "S", "S", "S", "Ag", "Sn", "Sn", "Sn", "Ag", "Ag", "Ag", "Ag", "Ag", "Ag", "Ag", "Sn", "Sn", "Ag", "Ag", "Ag", "Sn", "Ag", "Ag", "Ag", "Ag", "Ag", "Ag", "Sn", "Sn", "Sn", "Ag", "Ag", "Ag", "Ag", "Ag", "Ag", "Ag", "Ag", "Ag", "Ag", "Ag", "Ag", "Sn", "Sn", "Sn"], "cartesian_positions_angstrom": [[-3.78, 2.829, -17.45], [-10.172, -1.352, -17.472], [-3.212, 5.922, -17.454], [-7.282, -0.708, -17.389], [-6.709, 2.263, -17.397], [-0.314, 6.49, -17.377], [-1.531, 4.061, -16.074], [-8.439, 4.143, -16.013], [-4.959, 0.498, -15.97], [-1.958, 0.98, -15.828], [-9.058, 1.087, -15.874], [-5.457, 4.65, -15.88], [-3.807, 2.802, -14.585], [-10.174, -1.224, -14.618], [-7.231, -0.691, -14.54], [-3.166, 5.854, -14.583], [-6.805, 2.317, -14.498], [-8.258, 2.428, -12.337], [-2.114, 5.989, -12.325], [-6.288, -1.136, -12.244], [-4.2, 2.432, -12.171], [0.04, 2.423, -12.173], [0.023, 7.191, -11.556], [-4.158, 0.002, -11.429], [-2.081, 3.613, -11.407], [-6.291, 3.703, -11.37], [-8.325, 0.09, -11.337], [-0.008, 7.209, -8.956], [-4.16, 0.004, -8.87], [-2.08, 3.613, -8.852], [-6.261, 3.632, -8.83], [-8.352, 0.018, -8.804], [-0.008, 2.371, -8.065], [-4.172, 2.412, -8.059], [-2.07, 6.026, -8.058], [-6.247, -1.178, -8.049], [-8.366, 2.44, -8.051], [-10.426, -1.204, -5.5], [-6.256, -1.204, -5.5], [-8.341, 2.408, -5.5], [-2.085, 6.019, -5.5], [-4.17, 2.408, -5.5], [-8.341, 0.0, -4.666], [-4.17, 0.0, -4.666], [-6.256, 3.612, -4.666], [0.0, 0.0, -4.666], [-2.085, 3.612, -4.666], [-8.341, 0.0, -2.112], [-4.17, 0.0, -2.112], [-6.256, 3.612, -2.112], [0.0, 0.0, -2.112], [-2.085, 3.612, -2.112], [-10.426, -1.204, -1.277], [-6.256, -1.204, -1.277], [-8.341, 2.408, -1.277], [-2.085, 6.019, -1.277], [-4.17, 2.408, -1.277], [-10.426, -1.204, 1.277], [-6.256, -1.204, 1.277], [-8.341, 2.408, 1.277], [-2.085, 6.019, 1.277], [-4.17, 2.408, 1.277], [-8.341, 0.0, 2.112], [-4.17, 0.0, 2.112], [-6.256, 3.612, 2.112], [0.0, 0.0, 2.112], [-2.085, 3.612, 2.112], [-8.341, 0.0, 4.666], [-4.17, 0.0, 4.666], [-6.256, 3.612, 4.666], [0.0, 0.0, 4.666], [-2.085, 3.612, 4.666], [-10.426, -1.204, 5.5], [-6.256, -1.204, 5.5], [-8.341, 2.408, 5.5], [-2.085, 6.019, 5.5], [-4.17, 2.408, 5.5], [-8.334, 2.421, 8.042], [-0.047, 2.416, 8.037], [-6.225, -1.202, 8.045], [-4.174, 2.411, 8.067], [-2.111, 5.995, 8.072], [-8.347, -0.021, 8.731], [-0.018, -0.004, 8.807], [-6.252, 3.62, 8.889], [-2.11, 3.604, 8.974], [-4.167, 0.021, 8.951], [-8.392, -0.022, 11.292], [-10.42, -3.528, 11.368], [-6.3, 3.715, 11.458], [-2.135, 3.496, 11.538], [-4.136, 0.032, 11.492], [-2.016, 5.943, 12.331], [-0.068, 2.442, 12.433], [-8.332, 2.442, 12.608], [-6.117, -1.073, 12.611], [-4.345, 2.305, 12.826], [-3.211, 4.518, 14.512], [-2.607, 0.329, 14.544], [-6.038, 3.888, 14.62], [-6.612, 0.926, 14.657], [-10.151, -2.688, 14.774], [-9.488, 0.225, 14.759], [-0.927, 5.697, 15.785], [-4.275, 2.107, 15.874], [-8.378, 2.664, 16.028], [-4.828, -0.942, 16.064], [-1.441, 2.699, 16.117], [-7.754, -1.557, 16.026], [-6.601, 0.876, 17.548], [-3.119, 4.497, 17.564], [-10.089, -2.734, 17.612], [-5.99, 3.834, 17.539], [-2.509, 0.228, 17.526], [-9.508, 0.228, 17.608], [-8.326, 2.63, 19.075], [-4.815, -0.972, 19.111], [-1.378, 2.65, 19.17], [-4.26, 2.05, 18.938], [-0.824, 5.67, 18.954], [-7.744, -1.567, 18.984], [-5.973, 3.825, 20.479], [-2.504, 0.212, 20.513], [-9.451, 0.238, 20.524], [-6.579, 0.873, 20.557], [-3.108, 4.472, 20.593], [-10.073, -2.747, 20.566], [-8.264, 2.642, 22.12], [-4.802, -0.958, 22.131], [-1.337, 2.64, 22.182], [-4.258, 2.062, 21.966], [-0.781, 5.686, 21.997], [-7.736, -1.547, 21.97]]}}, {"contact_face": "(101)", "contact_strains_percent": [3.8, 2.0], "area_angstrom2": 90.4, "formula": "Ag46Cd42S48Sn15", "electron_barrier_eV": 0.33, "hole_barrier_eV": 1.83, "interface_energy_J_per_m2": 0.56, "rough_electron_barrier_at_the_opposite_face_eV": 0.44, "k_mesh": [4, 2, 1], "largest_force_eV_per_angstrom": 0.078, "relaxation_settled": true, "thickest_mixed_layer_angstrom": 0.0, "contact_atoms": 61, "contact_atoms_over_3.6_angstrom_from_the_semiconductors": 43, "structure_from_the_learned_potential": {"lattice_angstrom": [[0.0, 7.223, 0.0], [-12.511, 0.0, 0.0], [-2.857, 1.561, 39.072]], "species": ["Ag", "Ag", "Sn", "Sn", "Ag", "Ag", "Sn", "Sn", "Ag", "Ag", "Ag", "Ag", "Ag", "Ag", "Ag", "Ag", "S", "S", "S", "S", "S", "S", "Cd", "Cd", "Cd", "Cd", "Cd", "Cd", "S", "S", "S", "S", "S", "S", "Cd", "Cd", "Cd", "Cd", "Cd", "Cd", "S", "S", "S", "S", "S", "S", "Cd", "Cd", "Cd", "Cd", "Cd", "Cd", "S", "S", "S", "S", "S", "S", "Cd", "Cd", "Cd", "Cd", "Cd", "Cd", "S", "S", "S", "S", "S", "S", "Cd", "Cd", "Cd", "Cd", "Cd", "Cd", "S", "S", "S", "S", "S", "S", "Cd", "Cd", "Cd", "Cd", "Cd", "Cd", "S", "S", "S", "S", "S", "S", "Cd", "Cd", "Cd", "Cd", "Cd", "Cd", "S", "S", "S", "S", "S", "S", "Sn", "Sn", "Sn", "Ag", "Ag", "Ag", "Ag", "Ag", "Ag", "Ag", "Ag", "Ag", "Ag", "Ag", "Ag", "Sn", "Sn", "Sn", "Sn", "Ag", "Ag", "Ag", "Ag", "Ag", "Ag", "Ag", "Ag", "Ag", "Ag", "Ag", "Ag", "Sn", "Sn", "Sn", "Sn", "Ag", "Ag", "Ag", "Ag", "Ag", "Ag", "Ag", "Ag", "Ag", "Ag"], "cartesian_positions_angstrom": [[-5.212, 0.42, -16.481], [-11.461, 0.391, -16.495], [-8.333, 0.338, -16.466], [-2.072, 0.454, -16.439], [-2.065, 4.395, -15.952], [-8.336, 4.507, -16.009], [-5.21, 4.432, -15.857], [-11.454, 4.435, -15.868], [-3.683, 2.165, -14.78], [-0.454, 2.159, -14.783], [-9.836, 2.274, -14.776], [-6.842, 2.278, -14.772], [-3.676, 6.362, -14.427], [-9.881, 6.492, -14.433], [-6.78, 6.494, -14.434], [-0.479, 6.358, -14.414], [-8.348, 2.394, -12.49], [-4.165, 2.438, -12.326], [-0.021, 2.44, -12.325], [-2.092, 6.057, -12.349], [-10.451, 6.072, -12.084], [-6.252, 6.072, -12.077], [-10.411, 3.607, -11.486], [-6.285, 3.608, -11.485], [-2.095, 3.647, -11.458], [-4.147, 0.104, -11.339], [-0.042, 0.107, -11.336], [-8.351, 0.091, -11.326], [-10.426, 3.6, -8.931], [-6.267, 3.599, -8.93], [-2.091, 3.617, -8.908], [-4.164, 0.01, -8.829], [-0.018, 0.011, -8.828], [-8.347, 0.024, -8.806], [-6.262, 6.0, -8.056], [-10.432, 6.0, -8.055], [-4.178, 2.435, -8.043], [-12.515, 2.436, -8.042], [-2.092, 6.002, -8.033], [-8.347, 2.44, -8.03], [-10.426, 6.019, -5.5], [-12.511, 2.408, -5.5], [-6.256, 6.019, -5.5], [-8.341, 2.408, -5.5], [-2.085, 6.019, -5.5], [-4.17, 2.408, -5.5], [-8.341, 0.0, -4.666], [-10.426, 3.612, -4.666], [-4.17, 0.0, -4.666], [-6.256, 3.612, -4.666], [0.0, 0.0, -4.666], [-2.085, 3.612, -4.666], [-8.341, 0.0, -2.112], [-10.426, 3.612, -2.112], [-4.17, 0.0, -2.112], [-6.256, 3.612, -2.112], [0.0, 0.0, -2.112], [-2.085, 3.612, -2.112], [-10.426, 6.019, -1.277], [-12.511, 2.408, -1.277], [-6.256, 6.019, -1.277], [-8.341, 2.408, -1.277], [-2.085, 6.019, -1.277], [-4.17, 2.408, -1.277], [-10.426, 6.019, 1.277], [-12.511, 2.408, 1.277], [-6.256, 6.019, 1.277], [-8.341, 2.408, 1.277], [-2.085, 6.019, 1.277], [-4.17, 2.408, 1.277], [-8.341, 0.0, 2.112], [-10.426, 3.612, 2.112], [-4.17, 0.0, 2.112], [-6.256, 3.612, 2.112], [0.0, 0.0, 2.112], [-2.085, 3.612, 2.112], [-8.341, 0.0, 4.666], [-10.426, 3.612, 4.666], [-4.17, 0.0, 4.666], [-6.256, 3.612, 4.666], [0.0, 0.0, 4.666], [-2.085, 3.612, 4.666], [-10.426, 6.019, 5.5], [-12.511, 2.408, 5.5], [-6.256, 6.019, 5.5], [-8.341, 2.408, 5.5], [-2.085, 6.019, 5.5], [-4.17, 2.408, 5.5], [-0.007, 2.367, 8.015], [-8.318, 2.317, 8.06], [-2.092, 5.987, 8.05], [-4.193, 2.415, 8.054], [-10.287, 6.073, 8.078], [-6.298, 6.088, 8.128], [-10.387, 3.632, 8.626], [-2.081, 3.568, 8.811], [-12.466, 7.165, 8.751], [-6.289, 3.64, 8.79], [-4.16, 7.227, 8.862], [-8.305, 0.04, 9.274], [-10.679, 3.199, 11.106], [-2.049, 3.464, 11.388], [-6.52, 3.693, 11.332], [-12.433, 6.929, 11.302], [-3.942, 0.147, 11.438], [-8.285, 0.339, 11.913], [-12.429, 4.58, 12.298], [-1.787, 1.106, 12.446], [-8.585, 2.781, 12.492], [-4.817, 5.175, 12.499], [-5.097, 2.07, 12.78], [-6.587, 6.954, 13.927], [-9.674, 6.794, 14.002], [-0.115, 6.829, 14.398], [-3.447, 6.839, 14.316], [-3.444, 3.88, 14.652], [-6.473, 3.944, 14.566], [-9.468, 3.898, 14.821], [-0.054, 3.929, 14.902], [-1.782, 1.67, 15.63], [-8.03, 1.578, 15.788], [-11.092, 1.627, 15.704], [-5.01, 1.649, 15.675], [-1.854, 5.621, 16.365], [-7.994, 5.843, 16.285], [-10.962, 5.769, 16.407], [-5.045, 5.728, 16.289], [-9.629, 3.447, 17.636], [-3.404, 3.352, 17.506], [-0.207, 3.368, 17.614], [-6.505, 3.45, 17.494], [-0.21, 0.424, 17.918], [-6.417, 0.478, 18.027], [-9.635, 0.528, 18.042], [-3.388, 0.427, 17.903], [-1.82, 5.362, 19.211], [-8.034, 5.422, 19.194], [-11.193, 5.429, 19.264], [-4.917, 5.374, 19.203], [-1.832, 2.221, 19.679], [-8.005, 2.279, 19.713], [-11.208, 2.229, 19.789], [-4.912, 2.291, 19.753], [-9.519, -0.013, 20.931], [-3.378, -0.014, 20.917], [-0.34, -0.023, 20.907], [-6.475, -0.002, 20.955], [-0.256, 4.203, 21.411], [-6.521, 4.249, 21.41], [-9.618, 4.221, 21.405], [-3.333, 4.225, 21.408]]}, "structure_relaxed_in_r2scan": {"lattice_angstrom": [[0.0, 7.223, 0.0], [-12.511, 0.0, 0.0], [-2.869, 1.614, 39.061]], "species": ["Ag", "Ag", "Sn", "Sn", "Ag", "Ag", "Sn", "Sn", "Ag", "Ag", "Ag", "Ag", "Ag", "Ag", "Ag", "Ag", "S", "S", "S", "S", "S", "S", "Cd", "Cd", "Cd", "Cd", "Cd", "Cd", "S", "S", "S", "S", "S", "S", "Cd", "Cd", "Cd", "Cd", "Cd", "Cd", "S", "S", "S", "S", "S", "S", "Cd", "Cd", "Cd", "Cd", "Cd", "Cd", "S", "S", "S", "S", "S", "S", "Cd", "Cd", "Cd", "Cd", "Cd", "Cd", "S", "S", "S", "S", "S", "S", "Cd", "Cd", "Cd", "Cd", "Cd", "Cd", "S", "S", "S", "S", "S", "S", "Cd", "Cd", "Cd", "Cd", "Cd", "Cd", "S", "S", "S", "S", "S", "S", "Cd", "Cd", "Cd", "Cd", "Cd", "Cd", "S", "S", "S", "S", "S", "S", "Sn", "Sn", "Sn", "Ag", "Ag", "Ag", "Ag", "Ag", "Ag", "Ag", "Ag", "Ag", "Ag", "Ag", "Ag", "Sn", "Sn", "Sn", "Sn", "Ag", "Ag", "Ag", "Ag", "Ag", "Ag", "Ag", "Ag", "Ag", "Ag", "Ag", "Ag", "Sn", "Sn", "Sn", "Sn", "Ag", "Ag", "Ag", "Ag", "Ag", "Ag", "Ag", "Ag", "Ag", "Ag"], "cartesian_positions_angstrom": [[-5.213, 0.401, -16.514], [-11.462, 0.36, -16.537], [-8.334, 0.293, -16.46], [-2.069, 0.509, -16.415], [-2.042, 4.366, -15.983], [-8.34, 4.515, -16.034], [-5.218, 4.456, -15.885], [-11.431, 4.479, -15.922], [-3.755, 2.184, -14.786], [-0.365, 2.179, -14.802], [-9.834, 2.236, -14.81], [-6.856, 2.224, -14.808], [-3.644, 6.365, -14.469], [-9.906, 6.482, -14.432], [-6.754, 6.483, -14.432], [-0.502, 6.382, -14.442], [-8.349, 2.421, -12.489], [-4.173, 2.43, -12.31], [-0.01, 2.437, -12.318], [-2.094, 6.032, -12.361], [-10.445, 6.084, -12.06], [-6.265, 6.082, -12.049], [-10.406, 3.62, -11.489], [-6.288, 3.618, -11.49], [-2.094, 3.631, -11.468], [-4.142, 0.084, -11.369], [-0.052, 0.094, -11.368], [-8.353, 0.122, -11.336], [-10.428, 3.603, -8.915], [-6.263, 3.601, -8.915], [-2.09, 3.617, -8.906], [-4.159, 0.009, -8.835], [-0.023, 0.01, -8.837], [-8.348, 0.028, -8.797], [-6.257, 6.006, -8.069], [-10.437, 6.007, -8.067], [-4.176, 2.429, -8.052], [-12.514, 2.431, -8.052], [-2.091, 6.003, -8.04], [-8.346, 2.444, -8.036], [-10.426, 6.019, -5.5], [-12.511, 2.408, -5.5], [-6.256, 6.019, -5.5], [-8.341, 2.408, -5.5], [-2.085, 6.019, -5.5], [-4.17, 2.408, -5.5], [-8.341, 0.0, -4.666], [-10.426, 3.612, -4.666], [-4.17, 0.0, -4.666], [-6.256, 3.612, -4.666], [0.0, 0.0, -4.666], [-2.085, 3.612, -4.666], [-8.341, 0.0, -2.112], [-10.426, 3.612, -2.112], [-4.17, 0.0, -2.112], [-6.256, 3.612, -2.112], [0.0, 0.0, -2.112], [-2.085, 3.612, -2.112], [-10.426, 6.019, -1.277], [-12.511, 2.408, -1.277], [-6.256, 6.019, -1.277], [-8.341, 2.408, -1.277], [-2.085, 6.019, -1.277], [-4.17, 2.408, -1.277], [-10.426, 6.019, 1.277], [-12.511, 2.408, 1.277], [-6.256, 6.019, 1.277], [-8.341, 2.408, 1.277], [-2.085, 6.019, 1.277], [-4.17, 2.408, 1.277], [-8.341, 0.0, 2.112], [-10.426, 3.612, 2.112], [-4.17, 0.0, 2.112], [-6.256, 3.612, 2.112], [0.0, 0.0, 2.112], [-2.085, 3.612, 2.112], [-8.341, 0.0, 4.666], [-10.426, 3.612, 4.666], [-4.17, 0.0, 4.666], [-6.256, 3.612, 4.666], [0.0, 0.0, 4.666], [-2.085, 3.612, 4.666], [-10.426, 6.019, 5.5], [-12.511, 2.408, 5.5], [-6.256, 6.019, 5.5], [-8.341, 2.408, 5.5], [-2.085, 6.019, 5.5], [-4.17, 2.408, 5.5], [0.006, 2.36, 8.002], [-8.312, 2.313, 8.039], [-2.089, 5.982, 8.034], [-4.185, 2.412, 8.036], [-10.279, 6.077, 8.068], [-6.293, 6.09, 8.107], [-10.376, 3.635, 8.632], [-2.073, 3.564, 8.816], [-12.466, 7.157, 8.762], [-6.284, 3.64, 8.786], [-4.154, 7.226, 8.884], [-8.288, 0.042, 9.294], [-10.636, 3.164, 11.096], [-1.985, 3.397, 11.37], [-6.497, 3.704, 11.309], [-12.45, 6.864, 11.299], [-3.966, 0.161, 11.436], [-8.258, 0.339, 11.925], [-12.391, 4.512, 12.301], [-1.806, 1.037, 12.445], [-8.534, 2.783, 12.488], [-4.848, 5.204, 12.56], [-5.095, 2.107, 12.842], [-6.589, 6.965, 13.994], [-9.71, 6.786, 13.994], [-0.189, 6.852, 14.459], [-3.43, 6.82, 14.394], [-3.509, 3.886, 14.694], [-6.468, 3.98, 14.642], [-9.487, 3.892, 14.812], [-0.003, 3.905, 14.9], [-1.796, 1.734, 15.687], [-8.025, 1.595, 15.851], [-11.064, 1.577, 15.678], [-5.03, 1.634, 15.668], [-1.835, 5.523, 16.345], [-8.039, 5.851, 16.294], [-10.984, 5.773, 16.415], [-5.062, 5.74, 16.353], [-9.65, 3.436, 17.617], [-3.449, 3.357, 17.541], [-0.163, 3.352, 17.602], [-6.537, 3.461, 17.514], [-0.22, 0.435, 17.904], [-6.411, 0.5, 18.062], [-9.661, 0.526, 18.047], [-3.373, 0.418, 17.876], [-1.812, 5.346, 19.175], [-8.054, 5.417, 19.184], [-11.194, 5.43, 19.255], [-4.949, 5.386, 19.237], [-1.83, 2.225, 19.642], [-8.036, 2.273, 19.699], [-11.207, 2.247, 19.811], [-4.936, 2.308, 19.804], [-9.537, -0.004, 20.906], [-3.386, -0.001, 20.877], [-0.35, -0.019, 20.848], [-6.48, 0.024, 20.965], [-0.256, 4.232, 21.414], [-6.537, 4.294, 21.422], [-9.618, 4.27, 21.407], [-3.328, 4.254, 21.393]]}}, {"contact_face": "(001)", "contact_strains_percent": [-2.3, -6.6], "area_angstrom2": 105.4, "formula": "Ag72Cd56S56Sn24", "electron_barrier_eV": 0.39, "hole_barrier_eV": 1.77, "interface_energy_J_per_m2": 0.65, "rough_electron_barrier_at_the_opposite_face_eV": 0.62, "k_mesh": [4, 2, 1], "largest_force_eV_per_angstrom": 0.04, "relaxation_settled": true, "thickest_mixed_layer_angstrom": 0.0, "contact_atoms": 96, "contact_atoms_over_3.6_angstrom_from_the_semiconductors": 71, "structure_from_the_learned_potential": {"lattice_angstrom": [[0.0, 7.223, 0.0], [-14.596, -3.612, 0.0], [4.498, -0.196, 44.153]], "species": ["Ag", "Ag", "Ag", "Ag", "Sn", "Sn", "Sn", "Sn", "Sn", "Sn", "Sn", "Ag", "Ag", "Ag", "Ag", "Ag", "Ag", "Ag", "Ag", "Ag", "Ag", "Ag", "Ag", "Sn", "S", "S", "S", "S", "S", "S", "S", "Cd", "Cd", "Cd", "Cd", "Cd", "Cd", "Cd", "S", "S", "S", "S", "S", "S", "S", "Cd", "Cd", "Cd", "Cd", "Cd", "Cd", "Cd", "S", "S", "S", "S", "S", "S", "S", "Cd", "Cd", "Cd", "Cd", "Cd", "Cd", "Cd", "S", "S", "S", "S", "S", "S", "S", "Cd", "Cd", "Cd", "Cd", "Cd", "Cd", "Cd", "S", "S", "S", "S", "S", "S", "S", "Cd", "Cd", "Cd", "Cd", "Cd", "Cd", "Cd", "S", "S", "S", "S", "S", "S", "S", "Cd", "Cd", "Cd", "Cd", "Cd", "Cd", "Cd", "S", "S", "S", "S", "S", "S", "S", "Cd", "Cd", "Cd", "Cd", "Cd", "Cd", "Cd", "S", "S", "S", "S", "S", "S", "S", "Cd", "Cd", "Cd", "Cd", "Cd", "Cd", "Cd", "Ag", "Ag", "Ag", "Ag", "Ag", "Ag", "Ag", "Ag", "Ag", "Ag", "Sn", "Ag", "Sn", "Ag", "Sn", "Sn", "Sn", "Sn", "Sn", "Sn", "Ag", "Ag", "Ag", "Ag", "Ag", "Ag", "Ag", "Ag", "Ag", "Ag", "Ag", "Ag", "Ag", "Ag", "Ag", "Ag", "Ag", "Ag", "Ag", "Ag", "Ag", "Ag", "Ag", "Ag", "Sn", "Sn", "Sn", "Sn", "Sn", "Sn", "Sn", "Sn", "Ag", "Ag", "Ag", "Ag", "Ag", "Ag", "Ag", "Ag", "Ag", "Ag", "Ag", "Ag", "Ag", "Ag", "Ag", "Ag", "Ag", "Ag", "Ag", "Ag"], "cartesian_positions_angstrom": [[-1.355, 5.595, -17.66], [-4.967, 2.923, -17.631], [-8.702, 0.158, -17.429], [-12.232, -2.488, -17.436], [-6.832, 5.168, -17.41], [-14.096, -0.256, -17.39], [-10.464, 2.447, -17.34], [-3.156, 0.649, -17.381], [-14.099, 3.158, -15.784], [-6.742, 1.574, -15.786], [-3.087, 4.195, -15.775], [-4.91, -0.762, -15.678], [-12.066, 0.784, -15.621], [-1.304, 1.928, -15.657], [-8.752, 3.968, -15.605], [-5.885, 4.007, -14.702], [-2.188, -0.585, -14.716], [-4.027, 1.734, -14.709], [-13.232, -1.6, -14.684], [-7.572, -0.887, -14.656], [-11.46, 3.367, -14.628], [-9.372, 1.385, -14.621], [-0.303, 4.36, -14.541], [-10.405, -1.234, -14.453], [-14.556, -1.087, -12.413], [-6.296, -1.29, -12.388], [-12.484, 2.497, -12.35], [-8.431, 2.324, -12.323], [-2.053, 6.066, -12.257], [-4.201, 2.376, -12.274], [-10.439, -1.216, -11.911], [-2.126, 3.619, -11.476], [-14.556, -3.518, -11.482], [-4.221, -0.056, -11.473], [-6.351, 3.535, -11.46], [-12.567, 0.145, -11.388], [-8.245, 0.005, -11.318], [-10.417, 3.494, -11.269], [-2.099, 3.621, -8.925], [-0.019, 0.041, -8.928], [-6.252, 3.594, -8.92], [-4.182, -0.013, -8.918], [-12.541, 0.042, -8.854], [-8.312, -0.008, -8.801], [-10.426, 3.613, -8.763], [-2.087, 6.029, -8.065], [-4.166, 2.389, -8.061], [-10.45, -1.167, -8.048], [-0.027, 2.43, -8.044], [-6.224, -1.239, -8.035], [-12.563, 2.447, -8.032], [-8.315, 2.41, -8.026], [-14.596, -1.204, -5.5], [-10.426, -1.204, -5.5], [-12.511, 2.408, -5.5], [-6.256, -1.204, -5.5], [-8.341, 2.408, -5.5], [-2.085, 6.019, -5.5], [-4.17, 2.408, -5.5], [-12.511, 0.0, -4.666], [-8.341, 0.0, -4.666], [-10.426, 3.612, -4.666], [-4.17, 0.0, -4.666], [-6.256, 3.612, -4.666], [0.0, 0.0, -4.666], [-2.085, 3.612, -4.666], [-12.511, 0.0, -2.112], [-8.341, 0.0, -2.112], [-10.426, 3.612, -2.112], [-4.17, 0.0, -2.112], [-6.256, 3.612, -2.112], [0.0, 0.0, -2.112], [-2.085, 3.612, -2.112], [-14.596, -1.204, -1.277], [-10.426, -1.204, -1.277], [-12.511, 2.408, -1.277], [-6.256, -1.204, -1.277], [-8.341, 2.408, -1.277], [-2.085, 6.019, -1.277], [-4.17, 2.408, -1.277], [-14.596, -1.204, 1.277], [-10.426, -1.204, 1.277], [-12.511, 2.408, 1.277], [-6.256, -1.204, 1.277], [-8.341, 2.408, 1.277], [-2.085, 6.019, 1.277], [-4.17, 2.408, 1.277], [-12.511, 0.0, 2.112], [-8.341, 0.0, 2.112], [-10.426, 3.612, 2.112], [-4.17, 0.0, 2.112], [-6.256, 3.612, 2.112], [0.0, 0.0, 2.112], [-2.085, 3.612, 2.112], [-12.511, 0.0, 4.666], [-8.341, 0.0, 4.666], [-10.426, 3.612, 4.666], [-4.17, 0.0, 4.666], [-6.256, 3.612, 4.666], [0.0, 0.0, 4.666], [-2.085, 3.612, 4.666], [-14.596, -1.204, 5.5], [-10.426, -1.204, 5.5], [-12.511, 2.408, 5.5], [-6.256, -1.204, 5.5], [-8.341, 2.408, 5.5], [-2.085, 6.019, 5.5], [-4.17, 2.408, 5.5], [-6.27, -1.194, 8.042], [-4.129, 2.43, 8.048], [-8.357, 2.403, 8.054], [-2.027, 6.013, 8.071], [-12.543, 2.389, 8.07], [-14.585, -1.22, 8.072], [-10.445, -1.189, 8.075], [-4.144, -0.007, 8.731], [-6.247, 3.604, 8.778], [-10.461, 3.608, 8.807], [-8.35, -0.0, 8.882], [-2.042, 3.615, 8.916], [-12.532, -0.001, 8.926], [-14.573, -3.591, 8.978], [-4.173, -0.03, 11.297], [-6.246, 3.595, 11.334], [-10.481, 3.599, 11.39], [-8.32, 0.011, 11.444], [-2.074, 3.599, 11.486], [-12.583, 0.013, 11.521], [-14.538, -3.571, 11.554], [-10.418, -1.172, 12.2], [-4.212, 2.38, 12.235], [-8.337, 2.459, 12.237], [-2.079, 6.014, 12.249], [-6.228, -1.255, 12.303], [-12.453, 2.4, 12.547], [-0.086, 2.423, 12.647], [-4.119, 0.083, 14.179], [-10.564, 4.099, 14.37], [-12.351, -0.742, 14.45], [-7.785, 4.393, 14.478], [-1.323, 0.333, 14.581], [-14.22, 1.582, 14.665], [-5.032, 4.742, 14.71], [-3.117, 2.562, 14.826], [-6.827, -0.303, 14.891], [-8.729, 1.885, 14.926], [-5.906, 2.216, 15.437], [-11.466, 1.687, 15.432], [-9.593, -0.699, 15.473], [-0.423, 2.742, 15.539], [-2.388, 5.166, 15.521], [-13.194, -3.184, 15.543], [-9.592, 3.194, 17.33], [-2.348, 1.304, 17.341], [-13.232, 0.441, 17.38], [-5.941, -1.387, 17.425], [-4.167, 3.588, 17.434], [-0.495, 6.306, 17.429], [-11.408, -1.801, 17.45], [-7.753, 0.88, 17.468], [-14.17, -2.042, 18.34], [-10.505, 0.692, 18.346], [-3.209, 6.058, 18.347], [-6.888, 3.373, 18.376], [-1.394, 3.796, 18.346], [-12.337, 2.933, 18.325], [-5.034, 1.107, 18.362], [-8.698, -1.591, 18.363], [-3.218, 2.497, 20.094], [-14.173, 1.596, 20.07], [-6.873, -0.221, 20.108], [-10.519, 4.276, 20.105], [-1.392, 0.211, 20.087], [-12.336, -0.711, 20.089], [-5.038, 4.708, 20.111], [-8.691, 1.992, 20.106], [-0.48, 2.707, 21.004], [-11.437, 1.787, 20.999], [-4.13, -0.014, 21.004], [-7.777, 4.501, 21.025], [-13.255, -3.171, 21.172], [-9.611, -0.472, 21.188], [-2.302, 4.962, 21.189], [-5.949, 2.244, 21.208], [-2.328, 1.35, 22.842], [-13.262, 0.449, 22.838], [-5.958, -1.354, 22.872], [-9.599, 3.16, 22.848], [-0.507, 6.317, 23.019], [-11.423, -1.809, 23.025], [-4.142, 3.613, 23.027], [-7.78, 0.898, 23.017], [-14.183, -2.022, 23.889], [-10.498, 0.68, 23.921], [-3.251, 6.113, 23.98], [-6.876, 3.39, 23.98], [-1.428, 3.824, 23.939], [-12.341, 2.92, 23.888], [-5.045, 1.126, 23.982], [-8.677, -1.601, 23.981], [-3.23, 2.464, 25.712], [-14.172, 1.6, 25.621], [-6.86, -0.223, 25.675], [-10.506, 4.283, 25.663], [-1.41, 0.228, 25.654], [-12.346, -0.703, 25.618], [-5.061, 4.718, 25.692], [-8.69, 2.031, 25.684]]}, "structure_relaxed_in_r2scan": {"lattice_angstrom": [[0.0, 7.223, 0.0], [-14.596, -3.612, 0.0], [4.481, -0.174, 44.181]], "species": ["Ag", "Ag", "Ag", "Ag", "Sn", "Sn", "Sn", "Sn", "Sn", "Sn", "Sn", "Ag", "Ag", "Ag", "Ag", "Ag", "Ag", "Ag", "Ag", "Ag", "Ag", "Ag", "Ag", "Sn", "S", "S", "S", "S", "S", "S", "S", "Cd", "Cd", "Cd", "Cd", "Cd", "Cd", "Cd", "S", "S", "S", "S", "S", "S", "S", "Cd", "Cd", "Cd", "Cd", "Cd", "Cd", "Cd", "S", "S", "S", "S", "S", "S", "S", "Cd", "Cd", "Cd", "Cd", "Cd", "Cd", "Cd", "S", "S", "S", "S", "S", "S", "S", "Cd", "Cd", "Cd", "Cd", "Cd", "Cd", "Cd", "S", "S", "S", "S", "S", "S", "S", "Cd", "Cd", "Cd", "Cd", "Cd", "Cd", "Cd", "S", "S", "S", "S", "S", "S", "S", "Cd", "Cd", "Cd", "Cd", "Cd", "Cd", "Cd", "S", "S", "S", "S", "S", "S", "S", "Cd", "Cd", "Cd", "Cd", "Cd", "Cd", "Cd", "S", "S", "S", "S", "S", "S", "S", "Cd", "Cd", "Cd", "Cd", "Cd", "Cd", "Cd", "Ag", "Ag", "Ag", "Ag", "Ag", "Ag", "Ag", "Ag", "Ag", "Ag", "Sn", "Ag", "Sn", "Ag", "Sn", "Sn", "Sn", "Sn", "Sn", "Sn", "Ag", "Ag", "Ag", "Ag", "Ag", "Ag", "Ag", "Ag", "Ag", "Ag", "Ag", "Ag", "Ag", "Ag", "Ag", "Ag", "Ag", "Ag", "Ag", "Ag", "Ag", "Ag", "Ag", "Ag", "Sn", "Sn", "Sn", "Sn", "Sn", "Sn", "Sn", "Sn", "Ag", "Ag", "Ag", "Ag", "Ag", "Ag", "Ag", "Ag", "Ag", "Ag", "Ag", "Ag", "Ag", "Ag", "Ag", "Ag", "Ag", "Ag", "Ag", "Ag"], "cartesian_positions_angstrom": [[-1.339, 5.58, -17.697], [-4.955, 2.891, -17.662], [-8.692, 0.136, -17.504], [-12.204, -2.51, -17.498], [-6.844, 5.161, -17.398], [-14.051, -0.294, -17.383], [-10.44, 2.426, -17.323], [-3.131, 0.624, -17.361], [-14.08, 3.173, -15.861], [-6.777, 1.575, -15.846], [-3.096, 4.205, -15.844], [-4.929, -0.743, -15.688], [-12.053, 0.794, -15.63], [-1.293, 1.93, -15.663], [-8.761, 3.968, -15.607], [-5.887, 4.009, -14.773], [-2.198, -0.578, -14.722], [-4.024, 1.756, -14.725], [-13.224, -1.575, -14.71], [-7.58, -0.896, -14.665], [-11.462, 3.388, -14.664], [-9.379, 1.376, -14.655], [-0.299, 4.371, -14.614], [-10.411, -1.231, -14.392], [-14.547, -1.073, -12.411], [-6.307, -1.285, -12.368], [-12.483, 2.512, -12.349], [-8.445, 2.308, -12.316], [-2.056, 6.075, -12.258], [-4.202, 2.369, -12.271], [-10.443, -1.211, -11.851], [-2.119, 3.621, -11.501], [-14.556, -3.498, -11.497], [-4.226, -0.06, -11.472], [-6.36, 3.529, -11.496], [-12.572, 0.164, -11.384], [-8.242, 0.003, -11.302], [-10.418, 3.495, -11.273], [-2.101, 3.62, -8.926], [-0.017, 0.04, -8.924], [-6.254, 3.593, -8.929], [-4.181, -0.015, -8.901], [-12.546, 0.042, -8.839], [-8.312, -0.008, -8.776], [-10.425, 3.608, -8.754], [-2.083, 6.025, -8.074], [-4.17, 2.394, -8.072], [-10.452, -1.17, -8.057], [-0.033, 2.427, -8.052], [-6.224, -1.247, -8.043], [-12.562, 2.448, -8.038], [-8.31, 2.414, -8.033], [-14.596, -1.204, -5.5], [-10.426, -1.204, -5.5], [-12.511, 2.408, -5.5], [-6.256, -1.204, -5.5], [-8.341, 2.408, -5.5], [-2.085, 6.019, -5.5], [-4.17, 2.408, -5.5], [-12.511, 0.0, -4.666], [-8.341, 0.0, -4.666], [-10.426, 3.612, -4.666], [-4.17, 0.0, -4.666], [-6.256, 3.612, -4.666], [0.0, 0.0, -4.666], [-2.085, 3.612, -4.666], [-12.511, 0.0, -2.112], [-8.341, 0.0, -2.112], [-10.426, 3.612, -2.112], [-4.17, 0.0, -2.112], [-6.256, 3.612, -2.112], [0.0, 0.0, -2.112], [-2.085, 3.612, -2.112], [-14.596, -1.204, -1.277], [-10.426, -1.204, -1.277], [-12.511, 2.408, -1.277], [-6.256, -1.204, -1.277], [-8.341, 2.408, -1.277], [-2.085, 6.019, -1.277], [-4.17, 2.408, -1.277], [-14.596, -1.204, 1.277], [-10.426, -1.204, 1.277], [-12.511, 2.408, 1.277], [-6.256, -1.204, 1.277], [-8.341, 2.408, 1.277], [-2.085, 6.019, 1.277], [-4.17, 2.408, 1.277], [-12.511, 0.0, 2.112], [-8.341, 0.0, 2.112], [-10.426, 3.612, 2.112], [-4.17, 0.0, 2.112], [-6.256, 3.612, 2.112], [0.0, 0.0, 2.112], [-2.085, 3.612, 2.112], [-12.511, 0.0, 4.666], [-8.341, 0.0, 4.666], [-10.426, 3.612, 4.666], [-4.17, 0.0, 4.666], [-6.256, 3.612, 4.666], [0.0, 0.0, 4.666], [-2.085, 3.612, 4.666], [-14.596, -1.204, 5.5], [-10.426, -1.204, 5.5], [-12.511, 2.408, 5.5], [-6.256, -1.204, 5.5], [-8.341, 2.408, 5.5], [-2.085, 6.019, 5.5], [-4.17, 2.408, 5.5], [-6.272, -1.194, 8.024], [-4.127, 2.431, 8.032], [-8.361, 2.403, 8.038], [-2.026, 6.017, 8.054], [-12.546, 2.389, 8.055], [-14.586, -1.212, 8.059], [-10.447, -1.191, 8.058], [-4.148, -0.008, 8.741], [-6.249, 3.602, 8.785], [-10.464, 3.607, 8.819], [-8.351, -0.002, 8.889], [-2.046, 3.62, 8.925], [-12.53, -0.002, 8.938], [-14.574, -3.584, 8.982], [-4.169, -0.026, 11.279], [-6.236, 3.592, 11.312], [-10.476, 3.59, 11.379], [-8.313, -0.006, 11.43], [-2.058, 3.617, 11.48], [-12.565, 0.008, 11.513], [-14.526, -3.558, 11.542], [-10.405, -1.19, 12.232], [-4.202, 2.384, 12.242], [-8.318, 2.444, 12.239], [-2.08, 6.04, 12.265], [-6.205, -1.262, 12.361], [-12.449, 2.393, 12.541], [-0.071, 2.43, 12.651], [-4.145, 0.081, 14.186], [-10.56, 4.096, 14.401], [-12.344, -0.748, 14.493], [-7.778, 4.392, 14.414], [-1.351, 0.334, 14.594], [-14.219, 1.596, 14.662], [-5.03, 4.745, 14.734], [-3.138, 2.552, 14.824], [-6.843, -0.305, 14.922], [-8.734, 1.886, 14.914], [-5.929, 2.224, 15.445], [-11.473, 1.691, 15.466], [-9.603, -0.697, 15.489], [-0.431, 2.753, 15.555], [-2.367, 5.145, 15.522], [-13.208, -3.177, 15.588], [-9.589, 3.172, 17.31], [-2.35, 1.321, 17.332], [-13.236, 0.43, 17.405], [-5.946, -1.386, 17.423], [-4.176, 3.582, 17.442], [-0.496, 6.305, 17.446], [-11.402, -1.81, 17.488], [-7.746, 0.888, 17.478], [-14.178, -2.036, 18.356], [-10.494, 0.692, 18.383], [-3.208, 6.066, 18.337], [-6.892, 3.37, 18.396], [-1.403, 3.794, 18.377], [-12.33, 2.911, 18.332], [-5.031, 1.11, 18.391], [-8.698, -1.597, 18.363], [-3.214, 2.499, 20.125], [-14.178, 1.594, 20.082], [-6.875, -0.225, 20.089], [-10.513, 4.254, 20.101], [-1.401, 0.221, 20.091], [-12.333, -0.708, 20.104], [-5.033, 4.709, 20.079], [-8.692, 1.983, 20.135], [-0.476, 2.706, 21.034], [-11.443, 1.788, 21.026], [-4.142, -0.024, 21.01], [-7.761, 4.504, 21.028], [-13.258, -3.17, 21.146], [-9.605, -0.493, 21.176], [-2.311, 4.972, 21.176], [-5.948, 2.243, 21.181], [-2.324, 1.34, 22.865], [-13.261, 0.445, 22.898], [-5.96, -1.358, 22.923], [-9.609, 3.174, 22.864], [-0.504, 6.316, 23.019], [-11.428, -1.81, 23.035], [-4.143, 3.612, 23.024], [-7.781, 0.9, 23.005], [-14.182, -2.027, 23.896], [-10.49, 0.676, 23.92], [-3.246, 6.109, 23.981], [-6.874, 3.378, 23.981], [-1.435, 3.829, 23.945], [-12.347, 2.922, 23.89], [-5.055, 1.139, 23.989], [-8.684, -1.596, 23.986], [-3.223, 2.465, 25.709], [-14.18, 1.604, 25.63], [-6.872, -0.202, 25.666], [-10.501, 4.287, 25.666], [-1.414, 0.224, 25.659], [-12.347, -0.704, 25.628], [-5.057, 4.703, 25.676], [-8.697, 2.033, 25.679]]}}], "notes_on_the_results": {"notes": ["in cells 1, 2 and 3 the two interfaces together are rich in the semiconductor's anions, as the search could choose among a face's endings and add atoms; a real contact with fewer to draw on could have another barrier", "at electron barriers under 0.18 eV the Fermi level is inside r²SCAN's own conduction band, whose electrons may hold the barrier up", "the search could add or remove atoms at the chemical potentials given, as if from a reservoir, and the interface energy includes what that gained; had the two crystals been their only source, with pure elements left over, the same cells would give 0.90 J/m², or less if those elements reacted in turn", "the calculated gap is 0.2 to 0.4 eV narrower than the measured one"]}, "run_times": ["structure search with the learned potential PET-MAD, 4 runs (133 to 208 atoms): 435 to 821 s each on 16 vCPUs (AMD EPYC, Intel Xeon).", "r²SCAN relaxation in our DFT code, 3 runs (133 to 184 atoms): 207 to 395 s each on 16 vCPUs (AMD EPYC).", "r²SCAN single point in our DFT code (184 atoms): 1,348 s on 60 vCPUs (Intel Xeon).", "r²SCAN single point in our DFT code, 2 runs (133 to 151 atoms): 191 to 598 s each on 16 vCPUs (AMD EPYC).", "r²SCAN relaxation in our DFT code (208 atoms): 183 s on 60 vCPUs (AMD EPYC).", "r²SCAN single point in our DFT code (208 atoms): 208 s on 60 vCPUs (AMD EPYC)."]}